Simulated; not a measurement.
{"formula": "Ba2In4GaGe3", "space_group": "P-4m2", "property": "optical response and colour of a metal", "method": {"name": "r²SCAN", "program": "dft", "known_error": "In our tests on 21 metals, its reflectance near 633 nm missed the measured one by 4 percentage points in the median, but by 19 to 28 in copper, TiN and AuAl₂, and in an earlier test by 38 in VN."}, "notes": ["The spectrum is that of independent particles, without local fields or spin–orbit coupling. The free electrons' damping isn't calculated, but taken as 0.1 eV. The transitions between bands are smeared by 0.1 eV, and their lifetimes, which would smooth peaks and dips, are left out.", "A reflectance is a flat surface's at normal incidence, and the colour is that of its mirror reflection in daylight. They and ε are means over polarisations. The film is free-standing and has that mean ε, and the sunlight is AM1.5G. The sphere is far smaller than the wavelength, and a value for a range is a mean over photon energy. The dip is the lowest clear local minimum from 390 to 750 nm, and its place is only rough.", "The lowest plasmon is taken as the first energy at which ε₁ rises through zero with an ε₂ under 2, or under 5 if that zero is sharp. The strongest peak of energy loss can lie far higher. Over 8 eV ε₁ often grazes zero, so the plasmon can be many eV wide, and another zero could have counted. Its energy hasn't been tested against measurement."], "structure": {"cell": {"a": 5.04, "c": 10.654}, "sites": [["Ba", "2g", 0, 0.5, 0.2623], ["In", "1a", 0, 0, 0], ["In", "1b", 0.5, 0.5, 0], ["In", "2g", 0, 0.5, 0.62], ["Ga", "1c", 0.5, 0.5, 0.5], ["Ge", "1d", 0, 0, 0.5], ["Ge", "2g", 0, 0.5, 0.8761]], "relaxed_in": "r²SCAN", "starting_structure": "a calculated one from the Alexandria database"}, "values": {"unscreened_plasma_energy_of_free_electrons_eV": 4.66, "least_unscreened_plasma_energy_over_polarisations_eV": 0.89, "polarisation_of_plasmon_and_onset": "across c", "lowest_plasmon_eV": 11.31, "interband_onset_eV": null, "reflectance_percent": {"450 nm": 58, "550 nm": 59, "633 nm": 56, "650 nm": 56}, "permittivity_at_633_nm": {"ε1": 4.1, "ε2": 23}, "dip_in_reflectance": {"wavelength_nm": 650, "reflectance_percent": 56}, "interband_ε2": {"0.5 eV": 40, "0.75 eV": 29, "1 eV": 27, "1.25 eV": 23, "1.5 eV": 23, "2 eV": 24, "3 eV": 17, "5 eV": 5.4}, "colour_CIELAB": {"L*": 81, "a*": -1, "b*": 0, "C*": 1}, "sunlight_absorbed_by_an_opaque_piece_percent": 39, "daylight_through_a_10_nm_film_percent": 19, "width_of_hyperbolic_range_eV": 0.48, "absorption_of_a_small_sphere_in_water_um2_per_um3": {"400 to 700 nm": 13, "700 to 1350 nm": 4.6}, "mean_interband_ε2_from_800_to_2500_nm": 27}, "ground_state": {"method": "r²SCAN", "program": "dft", "energy_above_hull_meV_per_atom": 67, "magnetic_order": "none"}, "notes_on_the_results": {"notes": ["The free electrons' plasma energy is 4.66 eV (5.7 across c and 0.9 along c). The plasmon is given for light polarised across c, where the crystal conducts best. With the transitions between bands, the lowest plasmon lies at 11.31 eV, where that polarisation's ε₁ rises through zero and ε₂, with the free electrons' part, is 0.39.", "For light polarised across c, the ε₂ of the transitions between bands is already over 1 at 0.3 eV, the lowest energy that is looked at, so no onset is given. A clear window, in which it stays under 1 just above the plasmon, is looked for only where the plasmon lies under 5 eV.", "At 633 nm, by axis, ε is −2.9 + 20i across c and 18 + 27i along c. Depending on the polarisation, it reflects 57% across c and 54% along c, a contrast of 3 points.", "The absorption of a small sphere of it in water has no strong, clear peak between 0.5 and 5 eV, but rises to 90 μm² per μm³ by 5 eV. The sphere's plasmon needs ε₁ near −3.5 and a small ε₂.", "From 0.3 eV, the lowest energy that is looked at, to 0.78 eV the crystal is hyperbolic: ε₁ is negative for one polarisation and positive for another, and in both larger in size than ε₂. The loss matters least at 0.40 eV, where ε is −170 + 101i across c and 32 + 23i along c. Its upper end is set by the negative ε₁, and just beyond it ε is −38 + 39i across c."]}, "run_times": {"this_property": ["r²SCAN single point with independent-particle optics (10 atoms, 216 k-points, 151 bands, k·p interpolation between the k-points): 1.8 min on 4 vCPUs (Intel Xeon)."]}}